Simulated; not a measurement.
{"formula": "YMg2Pd", "space_group": "Cmcm", "property": "Bader charges", "method": {"name": "r²SCAN, with Bader's analysis of the density", "program": "our DFT code", "known_error": "In our tests on over 100 crystals, our DFT code's and VASP's mean charges of an element differed by 0.01 e in the median, and by about 0.3 e at most, in perchlorates, where our DFT code's match a calculation with all the electrons."}, "notes": ["A Bader charge is not an oxidation state: in a salt it's usually smaller, and in an alloy it also counts how the atoms share the space.", "Our own script averages the atoms' charges, and gives any maximum of the density on a bond between two like atoms of a non-metal or metalloid to those atoms.", "Electrons between the atoms, as in an electride, count as an atom's unless the density has a maximum there."], "values": {"mean_charges_e": {"Y": 1.46, "Mg": 1.05, "Pd": -3.39}, "mean_basin_volumes_Å3": {"Y": 19.5, "Mg": 11.5, "Pd": 43.7}, "electrons_outside_the_atoms_per_formula_unit": 0.18}, "structure": {"cell": {"a": 4.186, "b": 10.139, "c": 8.288}, "sites": [["Y", "4c", 0, 0.0593, 0.25], ["Mg", "8f", 0, 0.35, 0.0537], ["Pd", "4c", 0, 0.7687, 0.25]], "relaxed_in": "r²SCAN", "starting_structure": "a calculated one from the Open Quantum Materials Database"}, "ground_state": {"method": "r²SCAN", "program": "our DFT code", "energy_above_hull_meV_per_atom": 0, "magnetic_order": "none"}, "notes_on_the_results": {"notes": ["The density has maxima away from the nuclei, whose 0.18 electrons per formula unit belong to no atom.", "The basins leave out 2% of the cell, where the density is under 0.001 electrons per bohr³ or belongs to no atom."]}, "run_times": {"this_property": ["Our DFT code, r²SCAN single point with Bader charges (8 atoms, 540 k-points): 25 s on 4 vCPUs (AMD EPYC)."]}}